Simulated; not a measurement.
{"film": "amorphous In–Ga oxide (In:Ga = 1:1)", "defect": "one H in an oxygen vacancy", "method": "Plane-wave PAW DFT in VASP 6.6.1, with the potentials In_d, Ga_d_GW, Zn, O and H, at 450 eV, in a periodic amorphous cell of about 72 metal atoms, made self-consistent at the one k-point (¼, ¼, ¼). Each run begins with a rough one in PBEsol, which in a charged cell gives a BRMIX warning, as it starts from neutral atoms. Every run is a single point at a structure that r²SCAN relaxed in our DFT code, in a cell that a learned potential had quenched. A defect's structure is a minimum from a search about one site. It needn't be the lowest there, nor its charge the stable one. The cell has one defect for about 100 O, and a uniform background cancels any charge. Its O are matched to the perfect film's by the least movement, which also names any vacant site, and a distance from the defect is from the nearest of that site and its H. r²SCAN and LAK are meta-GGAs, and HSE06 is a screened hybrid. A quadrupole coupling, as NMR sees it, is C_Q = eQV_zz/h, where V_zz is the largest principal value in size of the electric field gradient at the nucleus, with the atoms at rest and no spin. η is that tensor's asymmetry, from 0 to 1, and near 1 the sign of C_Q means little. Q is 2.85783 for ²H, −25.58 for ¹⁷O, 772 for ¹¹⁵In, 107 for ⁷¹Ga and 122 for ⁶⁷Zn, in mb (Pyykkö, Mol. Phys. 116, 1328, 2018), the last good to 8%. The cores are frozen, so their polarisation is left out. The atoms described are any H, any hydroxyl's O, the nearest metal to any H on metal and, where electrons are trapped, the nearby metal or pair of metals whose spheres gain most s electrons in r²SCAN. Beside an H, those must also match the metals that hold the electrons in our DFT code. If that leaves no O or no metal, the most changed one is added, which is that within 4 Å whose 1s level the defect moves most, up or down. In, Ga and Zn count as bonded to O within 2.65, 2.35 and 2.5 Å, and to H within 2.45, 2.2 and 2.25, and H to O within 1.3.", "film's_making": "The film is modelled by 8 cubic, periodic and stoichiometric cells of 180 atoms, with no surface and no hydrogen of their own. A learned potential cooled each from a melt, at 10 K/ps from 1,900 to 700 K, at no pressure. r²SCAN relaxed the cells to zero pressure, though a cube keeps a shear stress of about 1 GPa, and aged them: it put a vacancy (neutral, and +2) or a proton at each O, or a hydride beside each metal atom, relaxed, undid that and relaxed again, and kept any form that was over 0.04 eV lower with no O–O or metal–metal bond. A wider search can still find lower ones. A sputtered or ALD film isn't made so, and its structure may differ.", "known_errors": "Against PySCF's r²SCAN with all electrons in 11 small molecules, the gradients at In, Ga and Zn were on average 10 to 12% too small with the usual potentials, and 2 to 4% with semicore ones, which free the next s and p shells. With either they were about 4% too small at O, and 3% too large at H. In four cells of amorphous InGaZnO₄, semicore potentials raised In's by 10%, Ga's by 9% and Zn's by 4%. No value here is corrected for that. In five defects' cells with the usual potentials, a cutoff of 600 eV or four k-points moved an element's in r²SCAN by under 1% on average. No larger cell was tried, and no second code has repeated a film.", "lab_check": "Against seven measured couplings of Zn, Ga and O in crystalline oxides and hydroxides, r²SCAN's median miss was 20%, which misses our bar of 15%, LAK's 20% and HSE06's 18%. r²SCAN's were 20 to 26% too small at three Ga, 43% at the one Zn, and up to 17% too large at three O. With semicore potentials, which we tried afterwards, its median miss was 18%. We found none at In or H, or in a film.", "series": "Quadrupole couplings: single H atoms in oxygen vacancies in amorphous In–Ga oxide (In:Ga = 1:1)", "cell": {"name": "cell 3, site 88", "atoms_with_no_defect": "In36 Ga36 O108", "side_Å": 13.2, "film's_density_g/cm³": 6.02}, "charge": "−1", "hydrogen_is": "H on metal", "metals_about_the_vacant_site_in_the_perfect_film": "In4", "atoms_within_4_Å_of_the_defect_or_described_below,_by_their_numbers_in_this_cell,_xyz_in_Å": "the vacant site: 0.14 0.88 -0.47; H 179: 0.00 0.00 0.00; In 2: 1.08 0.36 1.52; In 30: -1.98 0.01 -0.52; In 8: 0.24 2.82 -1.17; O 163: -0.30 2.00 1.72; O 137: -1.91 2.01 -1.38; In 14: 0.75 -0.56 -2.56; O 93: -1.17 -0.95 -2.25; O 175: -2.09 -1.53 0.85; O 73: 2.46 0.49 -2.11; O 106: 1.23 -2.43 1.07; O 127: 2.93 -0.25 0.77; Ga 56: 2.86 2.16 -1.12; O 75: 0.28 1.66 -3.48; O 178: -0.34 -0.34 3.10; O 89: 1.94 -2.15 -1.87; In 34: -1.93 1.14 2.71; O 172: -3.19 1.21 0.93; O 149: 0.08 4.45 0.31; O 162: 3.21 2.73 0.64; Ga 50: -0.55 3.83 1.89; In 29: 1.02 -3.66 -0.75; O 84: -1.08 -3.75 -0.66; In 27: -1.72 -2.00 2.98", "about_this_form": ["A wider search in r²SCAN has since found a lower form at this site and charge.", "In r²SCAN this form's highest filled level lies over the conduction edge or within 0.3 eV of it, so in a larger cell the band may take its electrons.", "Its H is bonded as at charge +1, and metals nearby trap the two further electrons. Except in Ga-rich films with no In, such forms nearly always lie over their site's form at +1 in HSE06, even with the Fermi level at the conduction edge."], "nuclei": [{"nucleus": "²H of atom 179", "is": "an H on metal", "neighbours_(and_how_many_O_each_metal_has)": "In at 1.90 Å (4 O), In at 2.05 Å (5 O); nearest O at 2.66 and 2.71 Å", "C_Q_MHz": {"r²SCAN": 0.048, "LAK": 0.051, "HSE06": 0.05}, "η": {"r²SCAN": 0.33, "LAK": 0.33, "HSE06": 0.34}}, {"nucleus": "¹⁷O of atom 178", "is": "the most changed O within 4 Å", "neighbours_(and_how_many_O_each_metal_has)": "In at 2.17 Å (6 O), In at 2.18 Å (6 O), In at 2.20 Å (5 O), In at 2.24 Å (4 O)", "from_the_defect_Å": 3.14, "in_the_perfect_film": "In at 2.09 Å (6 O), In at 2.10 Å (6 O), In at 2.13 Å (5 O)", "moved_from_there_Å": 0.18, "in_the_perfect_film_in_r²SCAN": {"C_Q_MHz": 4.19, "η": 0.76}, "C_Q_MHz": {"r²SCAN": -1.53, "LAK": -1.4, "HSE06": -1.66}, "η": {"r²SCAN": 0.65, "LAK": 0.75, "HSE06": 0.58}}, {"nucleus": "¹¹⁵In of atom 2", "is": "the nearest metal to an H on metal", "neighbours": "O at 2.09, 2.15, 2.17 and 2.24 Å; H at 1.90 Å; nearest metal In at 3.21 Å", "from_the_defect_Å": 1.9, "in_the_perfect_film": "O at 2.10, 2.12, 2.13, 2.14 and 2.29 Å; nearest metal In at 3.38 Å", "moved_from_there_Å": 0.93, "in_the_perfect_film_in_r²SCAN": {"C_Q_MHz": 404, "η": 0.2}, "C_Q_MHz": {"r²SCAN": 339, "LAK": 335, "HSE06": 353}, "η": {"r²SCAN": 0.26, "LAK": 0.26, "HSE06": 0.28}}, {"nucleus": "¹¹⁵In of atom 8", "is": "a metal with a share of the trapped electrons", "neighbours": "O at 2.07, 2.21, 2.31 and 2.58 Å; nearest metal Ga at 2.70 Å", "from_the_defect_Å": 2.06, "in_the_perfect_film": "O at 2.05, 2.15, 2.17, 2.18 and 2.19 Å; nearest metal Ga at 3.01 Å", "moved_from_there_Å": 0.59, "s_electrons_gained_in_r²SCAN": 0.2, "in_the_perfect_film_in_r²SCAN": {"C_Q_MHz": 260, "η": 0.88}, "C_Q_MHz": {"r²SCAN": -354, "LAK": -368, "HSE06": -383}, "η": {"r²SCAN": 0.08, "LAK": 0.07, "HSE06": 0.08}}, {"nucleus": "⁷¹Ga of atom 56", "is": "a metal with a share of the trapped electrons", "neighbours": "O at 1.86, 1.88, 1.98 and 2.05 Å; nearest metal In at 2.70 Å", "from_the_defect_Å": 3.07, "in_the_perfect_film": "O at 1.83, 1.87, 1.90, 2.06 and 2.08 Å; nearest metal Ga at 2.92 Å", "moved_from_there_Å": 0.88, "s_electrons_gained_in_r²SCAN": 0.06, "in_the_perfect_film_in_r²SCAN": {"C_Q_MHz": -23.6, "η": 0.75}, "C_Q_MHz": {"r²SCAN": -17.5, "LAK": 17.6, "HSE06": -18.1}, "η": {"r²SCAN": 0.93, "LAK": 0.94, "HSE06": 0.93}}], "other_atoms_within_4_Å": {"columns": "the atom (and its neighbours), its distance from the defect in Å, C_Q in MHz in the perfect film in r²SCAN, the same here in r²SCAN, LAK and HSE06, and η here in r²SCAN", "rows": ["In 30 (5 O and 1 H, was 6 O) 2.05 188 193 191 204 0.84", "O 163 (In2Ga) 2.50 5.31 4.57 4.25 4.83 0.23", "O 137 (In4) 2.51 -2.35 -3.09 -2.97 -3.18 0.54", "In 14 (5 O, was 6 O) 2.61 -235 -334 -332 -353 0.66", "O 93 (In3) 2.71 4.32 4.96 4.52 5.27 0.47", "O 175 (In2Ga) 2.73 5.94 5.95 5.53 6.18 0.23", "O 73 (In2Ga2) 2.88 2.56 -1.65 -1.58 -1.84 0.81", "O 106 (In2Ga) 2.92 4.66 -3.21 -3.07 -3.32 0.98", "O 127 (In3, was In3Ga) 3.04 3.19 3.94 3.71 4.12 0.50", "O 75 (In4Ga) 3.11 -1.85 -1.77 1.64 -1.84 0.96", "O 89 (In3, was In3Ga) 3.45 1.87 2.39 2.14 2.60 0.32", "In 34 (5 O) 3.51 -148 -185 -185 -199 0.52", "O 172 (In4) 3.54 2.46 2.10 2.00 2.17 0.53", "O 149 (InGa2) 3.65 4.37 3.40 3.10 3.52 0.59", "O 162 (InGa2) 3.75 5.42 5.16 4.82 5.37 0.31", "Ga 50 (4 O) 3.83 -12.2 -13.0 -12.8 -13.5 0.69", "In 29 (5 O) 3.87 206 -122 -121 -131 0.53", "O 84 (InGa2) 3.96 6.08 6.11 5.70 6.35 0.58", "In 27 (6 O) 3.98 -155 -96 -95 -101 0.90"]}, "run_times": ["r²SCAN ground state, with core levels and field gradients, in VASP, 2 runs (180 atoms): 501 to 793 s each on 16 vCPUs (AMD EPYC, Intel Xeon).", "LAK ground state, with core levels and field gradients, in VASP (180 atoms): 894 s on 16 vCPUs (AMD EPYC).", "HSE06 ground state, with core levels and field gradients, in VASP (180 atoms): 4,932 s on 16 vCPUs (AMD EPYC)."]}